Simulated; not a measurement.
{"formula": "HfTa3Mn4", "space_group": "P4/mmm", "property": "optical response and colour of a metal", "method": {"name": "r²SCAN", "program": "dft", "known_error": "In our tests on 21 metals, its reflectance near 633 nm missed the measured one by 4 percentage points in the median, but by 19 to 28 in copper, TiN and AuAl₂, and in an earlier test by 38 in VN."}, "notes": ["The spectrum is that of independent particles, without local fields or spin–orbit coupling. The free electrons' damping isn't calculated, but taken as 0.1 eV. The transitions between bands are smeared by 0.1 eV, and their lifetimes, which would smooth peaks and dips, are left out.", "A reflectance is a flat surface's at normal incidence, and the colour is that of its mirror reflection in daylight. They and ε are means over polarisations. The film is free-standing and has that mean ε, and the sunlight is AM1.5G. The sphere is far smaller than the wavelength, and a value for a range is a mean over photon energy.", "These are the figures of the magnetic order that is given, and can change much with that order. The plasma energy and colour can be far off if the moments are false.", "The lowest plasmon is taken as the first energy at which ε₁ rises through zero with an ε₂ under 2, or under 5 if that zero is sharp. The strongest peak of energy loss can lie far higher. Over 8 eV ε₁ often grazes zero, so the plasmon can be many eV wide, and another zero could have counted. Its energy hasn't been tested against measurement."], "caution": "The crystal's structure or ground state is in some doubt; see the notes after the results.", "values": {"unscreened_plasma_energy_of_free_electrons_eV": 4.61, "least_unscreened_plasma_energy_over_polarisations_eV": 4.22, "polarisation_of_plasmon_and_onset": "across c", "lowest_plasmon_eV": 21.73, "interband_onset_eV": null, "reflectance_percent": {"450 nm": 59, "550 nm": 57, "633 nm": 57, "650 nm": 56}, "permittivity_at_633_nm": {"ε1": 20, "ε2": 32}, "interband_ε2": {"0.5 eV": 21, "0.75 eV": 15, "1 eV": 13, "1.25 eV": 12, "1.5 eV": 18, "2 eV": 32, "3 eV": 29, "5 eV": 14}, "colour_CIELAB": {"L*": 80, "a*": 0, "b*": -2, "C*": 2}, "sunlight_absorbed_by_an_opaque_piece_percent": 45, "daylight_through_a_10_nm_film_percent": 12, "width_of_hyperbolic_range_eV": 0.0, "absorption_of_a_small_sphere_in_water_um2_per_um3": {"400 to 700 nm": 7.0, "700 to 1350 nm": 3.4}, "mean_interband_ε2_from_800_to_2500_nm": 15}, "structure": {"cell": {"a": 3.064, "c": 12.305}, "sites": [["Hf", "1a", 0, 0, 0], ["Ta", "1b", 0, 0, 0.5], ["Ta", "2g", 0, 0, 0.2519], ["Mn", "2h", 0.5, 0.5, 0.1341], ["Mn", "2h", 0.5, 0.5, 0.3779]], "relaxed_in": "r²SCAN", "starting_structure": "a calculated one from the Alexandria database"}, "ground_state": {"method": "r²SCAN", "program": "dft", "energy_above_hull_meV_per_atom": 49, "magnetic_order": "ferromagnetic", "kind_of_order_is_decided_in_this_method": false}, "notes_on_the_results": {"notes": ["The free electrons' plasma energy is 4.61 eV (4.8 across c and 4.2 along c). The plasmon is given for light polarised across c, where the crystal conducts best. That polarisation's ε₁ first rises through zero at 0.89 eV, but with an ε₂ of 17 that is too damped to count as a plasmon. The lowest zero that is sharp, or has little loss, is the plasmon at 21.73 eV.", "Up to 8 eV, the mean ε₂ of the transitions between bands has local peaks of 33 at 2.4 eV and 17 at 4.7 eV. For light polarised across c, the ε₂ of the transitions between bands is already over 1 at 0.3 eV, the lowest energy that is looked at, so no onset is given. A clear window, in which it stays under 1 just above the plasmon, is looked for only where the plasmon lies under 5 eV.", "Between 0.5 and 5 eV, a small sphere of it in water absorbs with its most prominent peak at 4.24 eV, where its cross-section for each volume is 34 μm² per μm³ and ε is −2.8 + 13i for the polarisation that absorbs most. The sphere's plasmon needs ε₁ near −3.5 and a small ε₂.", "From 4.48 eV to 4.60 eV, ε₁ is negative for one polarisation and positive for another, and that is the widest of several such stretches. But to count as hyperbolic it has to be larger in size than ε₂ in both, and no such range is 0.05 eV wide. Within that stretch it comes nearest at 4.56 eV, where ε is 0.37 + 16i across c and −1.1 + 17i along c.", "The remaining notes are on the crystal's structure and ground state.", "The magnetic order is undecided, since the lowest states are too close to rank with confidence. DFT often gives a metal weak moments that the real one lacks, so this one's may not be real."]}, "run_times": {"this_property": ["r²SCAN single point with independent-particle optics (8 atoms, 768 k-points, 192-point k-mesh for the optics, 140 bands, k·p interpolation between the k-points, spin-polarised): 2.3 min on 4 vCPUs (AMD EPYC)."]}}